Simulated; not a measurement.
{"formula": "La3Sc5O12", "space_group": "Ia-3d", "property": "relaxed structure and formation energy", "method": {"name": "r²SCAN", "program": "dft", "known_error": "On oxides and halides in our tests, it missed measured formation enthalpies by 0.07 eV per atom and volumes by 1% on average. Its competing phases and elements may have used any of our builds. Put on one zero, their energies agreed within 0.13 meV per atom in nine of ten, but about one magnetic run in fifty ended in another state."}, "notes": ["A learned potential took the relaxation's first steps, and DFT finished it. No distortion of lower symmetry was looked for, except any that an order of spins or orbitals brings, so the crystal may be unstable against one.", "The hull is built from a list of measured and predicted phases of these elements, in the same method. Most of those were relaxed by a learned potential and then loosely by DFT, which in a few left the potential's cell as it was.", "In our tests the cohesive energies of 22 transition metals missed by 0.4 eV per atom on average, and a compound carries its elements' errors in proportion.", "A label such as Sc1 counts that element's sites, in the structure's order.", "The formation energy is relative to double hcp La, hcp Sc (ferromagnetic in r²SCAN, unlike the real metal; the moments lower that metal by about 40 meV per Sc atom) and O₂ molecules.", "Our list of phases has no other structure of this formula, so none was compared.", "The gap in r²SCAN is typically 20 to 30% too narrow, by our tests."], "values": {"formation_energy_eV_per_atom": -3.757, "energy_above_hull_meV_per_atom": 81, "cohesive_energy_eV_per_atom": 7.06, "band_gap_eV": 4.17, "gap_is_direct": true, "least_direct_gap_eV": 4.17, "density_g_per_cm3": 4.86, "volume_Å3_per_atom": 14.24, "magnetic_order": "none", "dimensions_of_bonding": 3, "is_polar": false, "nearest_neighbours_Å": {"Sc–O": 1.97, "La–O": 2.49}, "neighbours": {"La": "8 O (4 at 2.49 and 4 at 2.62 Å)", "Sc1": "6 O at 2.13 Å [ScO₆ octahedron, angles 84 to 96°]", "Sc2": "4 O at 1.97 Å [ScO₄ tetrahedron, angles 98 to 115°]", "O": "2 Sc at 1.97 and 2.13 Å (127° apart) and 2 La at 2.49 and 2.62 Å"}, "shortest_distances_of_other_pairs_Å": {"La–Sc": 3.29, "Sc–Sc": 3.68}, "lowest_mixture_of_other_formulas": [{"formula": "LaScO3", "space_group": "Pnma", "share_of_atoms": 0.75, "formation_energy_eV_per_atom": -3.833, "structure_is_from": "the Materials Project"}, {"formula": "Sc2O3", "space_group": "Ia-3", "share_of_atoms": 0.25, "formation_energy_eV_per_atom": -3.857, "structure_is_from": "the Materials Project"}], "energy_above_that_mixture_meV_per_atom": 81}, "structure": {"cell": {"a": 13.16}, "sites": [["La", "24c", 0.125, 0, 0.25], ["Sc", "16a", 0, 0, 0], ["Sc", "24d", 0.375, 0, 0.25], ["O", "96h", 0.0269, 0.0541, 0.6503]], "relaxed_in": "r²SCAN", "before_relaxation": {"source": "a calculated one from the Alexandria database", "space_group": "Ia-3d", "cell": {"a": 13.23}, "sites": [["La", "24c", 0.125, 0, 0.25], ["Sc", "16a", 0, 0, 0], ["Sc", "24d", 0.375, 0, 0.25], ["O", "96h", 0.0264, 0.0541, 0.6506]]}}, "notes_on_the_results": {"notes": ["Through its 8 O, La shares edges with 4 La and 6 Sc, and corners with 4 Sc. Through its 6 O, Sc1 shares edges with 6 La, and corners with 6 Sc (Sc–O–Sc 127°). Through its 4 O, Sc2 shares edges with 2 La, and corners with 4 La and 4 Sc (Sc–O–Sc 127°).", "No moments survive from a start with parallel spins.", "The band gap is direct, at Γ."]}, "run_times": {"relaxation_and_ground_state": ["The learned potential PET-MAD, first guess at the structure, which DFT may not use (80 atoms): 19 s on 4 vCPUs (Intel Xeon).", "r²SCAN single point, 2 runs (80 atoms): 59 s (2×2×2 k-mesh, spin-polarised) and 74 s (32 k-points) on 4 vCPUs (Intel Xeon).", "r²SCAN relaxation (80 atoms, 2×2×2 k-mesh, 5 steps): 53 s on 4 vCPUs (Intel Xeon 6975P-C).", "r²SCAN single point with band energies, 3 runs (80 atoms, 2×2×2 k-mesh): from 13 s (bands at 2 k-points) to 22 s (bands at 8 k-points) on 16 vCPUs (AMD EPYC), summing to 54 s.", "Together these used 28 vCPU-minutes."]}}